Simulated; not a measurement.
{"formula": "Ba2NiRhZn6", "space_group": "R-3m", "property": "orbital make-up of the electronic states", "method": {"name": "r²SCAN, with Löwdin's projections of the states", "program": "our DFT code", "known_error": "In our tests on 61 crystals, our DFT code and VASP agreed within 0.05 eV on a centre and 1 point on a share nine times in ten, but another choice of orbitals often changes a share by 10 to 60% of itself, and typically moves a centre by 0.1 eV, or by 0.3 for an early metal's d and 0.7 for a metal's p."}, "notes": ["Our DFT code projects the states on free atoms' orbitals, made orthogonal by Löwdin's method, and our own script averages over energy, so counts and shares are approximate.", "A shell's centre is the mean energy of the middle 80% of its filled states, over all its element's atoms, and its marks are the means around their 10% and 90% points. Its count includes its share of the bonds, so a formally empty shell has one too.", "In our tests against measurement (in arXiv:1505.05245 and arXiv:2007.11150), r²SCAN put the d states of Zn and Cd 1.6 to 3.2 eV too high.", "Energies are from the Fermi level, and states are counted down to −12 eV, or −17 for Ba 5p and Zn 3d. A shell may have gaps between its marks, so its centre is a mean and needn't be a level. Weight in a distant band can pull a mark far out, and the centre too.", "Densities of states are of both spins, and are converged to about 5%, except beside narrow peaks and in dips. Those at the Fermi level are averaged over about 0.1 eV, so beside a steep edge they take in its tail.", "The rest of the states lies in shells that aren't named, such as most elements' outer s, or in no orbital, as between the atoms. Most metals' empty p shells aren't projected on, so their neighbours' counts and shares take in part of that weight.", "The empty d shell of Ba is projected on for the shares, and not for the counts.", "The d shell of Ba is wide enough to take in part of the neighbours' states, so its weight at the Fermi level can be too high.", "These states are calculated without spin–orbit coupling, which would split Ba 5p."], "values": {"filled_shells": {"Ba 5p": {"electrons_per_atom": 6.0, "centre_eV": -14.04, "lower_mark_eV": -14.2, "upper_mark_eV": -13.9}, "Ni 3d": {"electrons_per_atom": 9.1, "centre_eV": -1.93, "lower_mark_eV": -2.9, "upper_mark_eV": -1.4}, "Rh 4d": {"electrons_per_atom": 8.9, "centre_eV": -2.49, "lower_mark_eV": -4.2, "upper_mark_eV": -1.6}, "Zn 3d": {"electrons_per_atom": 10.0, "centre_eV": -7.3, "lower_mark_eV": -7.6, "upper_mark_eV": -7.0}}, "states_at_the_fermi_level_per_eV_per_atom": 0.4, "mean_states_per_eV_per_atom_in_ranges_from_the_fermi_level": {"−1.5 to 0 eV": 0.35, "−0.3 to 0 eV": 0.38, "0 to 0.3 eV": 0.56, "0 to 1.5 eV": 0.43}, "shares_at_the_fermi_level_percent": {"Ba 5d": 43, "Ni 3d": 10, "Rh 4d": 9, "Zn 3d": 1, "the rest": 37}, "states_at_the_fermi_level_per_eV_per_atom_of_its_element": {"Ba 5d": 0.86, "Ni 3d": 0.4, "Rh 4d": 0.35, "Zn 3d": 0.009}}, "structure": {"cell": {"a": 6.634, "c": 16.829}, "sites": [["Ba", "6c", 0, 0, 0.2847], ["Ni", "3a", 0, 0, 0], ["Rh", "3b", 0, 0, 0.5], ["Zn", "18h", 0.1406, 0.8594, 0.1032]], "relaxed_in": "r²SCAN", "starting_structure": "a calculated one from the Alexandria database"}, "ground_state": {"method": "r²SCAN", "program": "our DFT code", "energy_above_hull_meV_per_atom": 2, "magnetic_order": "none"}, "notes_on_the_results": {"notes": ["Within 1.5 eV of the Fermi level the density of states, per eV and atom and averaged over about 0.1 eV, is highest (0.73) at +0.35 eV. It stays above half of that from −0.62 to +0.88 eV. Within 1.5 eV of the Fermi level it is lowest (0.15) at −1.35 eV.", "The remaining notes are on the crystal's structure and ground state.", "The crystal's relaxation began in space group C2/m with 10 atoms in the primitive cell, and ended within 0.03 Å of the higher symmetry of space group R-3m."]}, "run_times": {"this_property": ["Our DFT code, r²SCAN single point with density of states, 2 runs (10 atoms, 7×7×7 k-mesh, 12×12×12 k-mesh for the density of states): 43 to 52 s each on 16 vCPUs (AMD EPYC).", "Of these, the runs added for the analysis of the shells (methods run: r²SCAN) used 11 vCPU-minutes.", "Of these, the runs added for the analysis of the Fermi level (methods run: r²SCAN) used 14 vCPU-minutes.", "A calculation may also rest on runs that weren't added for it."]}}